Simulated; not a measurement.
{"formula": "K2Ga2Sn", "space_group": "I4/mmm", "property": "optical response and colour of a metal", "method": {"name": "r²SCAN", "program": "dft", "known_error": "In our tests on 21 metals, its reflectance near 633 nm missed the measured one by 4 percentage points in the median, but by 19 to 28 in copper, TiN and AuAl₂, and in an earlier test by 38 in VN."}, "notes": ["The spectrum is that of independent particles, without local fields or spin–orbit coupling. The free electrons' damping isn't calculated, but taken as 0.1 eV. The transitions between bands are smeared by 0.1 eV, and their lifetimes, which would smooth peaks and dips, are left out.", "A reflectance is a flat surface's at normal incidence, and the colour is that of its mirror reflection in daylight. They and ε are means over polarisations. The film is free-standing and has that mean ε, and the sunlight is AM1.5G. The sphere is far smaller than the wavelength, and a value for a range is a mean over photon energy. The dip is the lowest clear local minimum from 390 to 750 nm, and its place is only rough.", "The lowest plasmon is taken as the first energy at which ε₁ rises through zero with an ε₂ under 2, or under 5 if that zero is sharp. The strongest peak of energy loss can lie far higher. Over 8 eV ε₁ often grazes zero, so the plasmon can be many eV wide, and another zero could have counted. Its energy hasn't been tested against measurement."], "structure": {"cell": {"a": 6.059, "c": 17.219}, "sites": [["K", "4d", 0, 0.5, 0.25], ["K", "4e", 0, 0, 0.4008], ["Ga", "8i", 0.2965, 0, 0], ["Sn", "4e", 0, 0, 0.1339]], "relaxed_in": "r²SCAN", "starting_structure": "a calculated one, made by putting other elements into a structure from the Materials Project or the Crystallography Open Database and relaxing it with the learned potential PET-OMat"}, "values": {"unscreened_plasma_energy_of_free_electrons_eV": 1.81, "least_unscreened_plasma_energy_over_polarisations_eV": 1.45, "polarisation_of_plasmon_and_onset": "along c", "lowest_plasmon_eV": 10.17, "interband_onset_eV": null, "reflectance_percent": {"450 nm": 54, "550 nm": 48, "633 nm": 48, "650 nm": 46}, "permittivity_at_633_nm": {"ε1": 15, "ε2": 19}, "dip_in_reflectance": {"wavelength_nm": 520, "reflectance_percent": 43}, "interband_ε2": {"0.5 eV": 27, "0.75 eV": 20, "1 eV": 16, "1.25 eV": 7.4, "1.5 eV": 7.8, "2 eV": 21, "3 eV": 14, "5 eV": 4.5}, "colour_CIELAB": {"L*": 75, "a*": 6, "b*": -5, "C*": 7}, "sunlight_absorbed_by_an_opaque_piece_percent": 55, "daylight_through_a_10_nm_film_percent": 25, "width_of_hyperbolic_range_eV": 0.0, "absorption_of_a_small_sphere_in_water_um2_per_um3": {"400 to 700 nm": 13, "700 to 1350 nm": 6.8}, "mean_interband_ε2_from_800_to_2500_nm": 14}, "ground_state": {"method": "r²SCAN", "program": "dft", "energy_above_hull_meV_per_atom": 90, "magnetic_order": "none"}, "notes_on_the_results": {"notes": ["The free electrons' plasma energy is 1.81 eV (1.4 across c and 2.4 along c). The plasmon is given for light polarised along c, where the crystal conducts best. That polarisation's ε₁ first rises through zero at 1.19 eV, but with an ε₂ of 8.7 that is too damped to count as a plasmon. The lowest zero that is sharp, or has little loss, is the plasmon at 10.17 eV.", "Up to 8 eV, the mean ε₂ of the transitions between bands has a local peak of 22 at 2.1 eV. For light polarised along c, the ε₂ of the transitions between bands is already over 1 at 0.3 eV, the lowest energy that is looked at, so no onset is given. A clear window, in which it stays under 1 just above the plasmon, is looked for only where the plasmon lies under 5 eV.", "Between 0.5 and 5 eV, a small sphere of it in water absorbs with its most prominent peak at 1.20 eV, where its cross-section for each volume is 11 μm² per μm³ and ε is 0.12 + 8.5i for the polarisation that absorbs most. By 5 eV that cross-section has risen further, to 118. The sphere's plasmon needs ε₁ near −3.5 and a small ε₂.", "From 0.3 eV, the lowest energy that is looked at, to 1.19 eV, ε₁ is negative for one polarisation and positive for another, and that is the widest of several such stretches. But to count as hyperbolic it has to be larger in size than ε₂ in both, and no such range is 0.05 eV wide. Within that stretch it comes nearest at 0.60 eV, where ε is 9.6 + 25i across c and −17 + 22i along c."]}, "run_times": {"this_property": ["r²SCAN single point with independent-particle optics (10 atoms, 200 k-points, 100-point k-mesh for the optics, 144 bands, k·p interpolation between the k-points): 2.0 min on 4 vCPUs (Intel Xeon)."]}}